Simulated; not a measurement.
{"formula": "MgCrF6", "space_group": "R-3", "property": "electric field gradients and quadrupole couplings", "method": {"name": "r²SCAN+U (U = 1 eV on Cr)", "program": "dft", "known_error": "In our tests on 74 crystals, none a known magnet or with a U, 83 quadrupole couplings lay typically 10% from the measured ones, but small ones can be far off, and in four salts with nearly degenerate d orbitals Fe's Mössbauer splittings were mostly 1.6 to 3 times too large."}, "notes": ["The gradients are for atoms at rest. Vzz is the tensor's principal value of largest size. A coupling is the size of eQVzz/h, for the isotope's tabulated quadrupole moment Q (Stone, IAEA, INDC(NDS)-0833, 2021).", "The gradients are those of the magnetic state, whose order, uneven filling of the orbitals or slight distortion can give a site a gradient or an asymmetry that the structure's symmetry forbids. Where it makes a site's atoms differ, the largest is given. An NQR line leaves out the hyperfine field of that order, which would split it.", "The remaining notes are on the crystal's structure and ground state.", "In our tests on five chlorides and bromides, the gap in r²SCAN with a U was up to 1.5 eV too narrow. We have tested no fluoride, whose gap may be several eV too narrow.", "r²SCAN+U can choose the wrong magnetic order, or give one to a crystal that really has none."], "caution": "The crystal's structure or ground state is in some doubt; see the notes after the results.", "structure": {"cell": {"a": 5.018, "c": 13.209}, "sites": [["Mg", "3a", 0, 0, 0], ["Cr", "3b", 0, 0, 0.5], ["F", "18f", 0.0164, 0.3966, 0.2468]], "relaxed_in": "r²SCAN+U (U = 1 eV on Cr)", "starting_structure": "a measured one from the Crystallography Open Database"}, "values": {"sites": {"Mg": {"Vzz_1e21_V_per_m2": -0.107, "asymmetry": 0.0, "Vzz_axis": "along c", "isotope": "25Mg", "quadrupole_coupling_size_MHz": 0.515, "highest_NQR_line_MHz": 0.155}, "Cr": {"Vzz_1e21_V_per_m2": 10.5, "asymmetry": 0.0, "isotope": "53Cr", "quadrupole_coupling_size_MHz": 38.2, "highest_NQR_line_MHz": 19.1}, "F": {"Vzz_1e21_V_per_m2": 11.2, "asymmetry": 0.23}}}, "ground_state": {"method": "r²SCAN+U", "program": "dft", "energy_above_hull_meV_per_atom": 0, "magnetic_order": "ferromagnetic"}, "notes_on_the_results": {"notes": ["The remaining notes are on the crystal's structure and ground state.", "The electrons with a U may settle in several states, and this is the lowest that a search found in this cell."]}, "run_times": {"this_property": ["r²SCAN+U single point with electric field gradients (8 atoms, 8×8×8 k-mesh, spin-polarised): 32 s on 4 vCPUs (Intel Xeon)."]}}